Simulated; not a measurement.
{"formula": "KNbB2O6", "space_group": "Pmn2_1", "property": "relaxed structure and formation energy", "method": {"name": "r²SCAN", "program": "dft", "known_error": "On oxides and halides in our tests, it missed measured formation enthalpies by 0.07 eV per atom and volumes by 1% on average. Its competing phases and elements may have used any of our builds. Put on one zero, their energies agreed within 0.13 meV per atom in nine of ten, but about one magnetic run in fifty ended in another state."}, "notes": ["The hull is built from a list of measured and predicted phases of these elements, in the same method. Most of those were relaxed by a learned potential and then loosely by DFT, which in a few left the potential's cell as it was.", "In our tests the cohesive energies of 22 transition metals missed by 0.4 eV per atom on average, and a compound carries its elements' errors in proportion.", "A label such as O1 counts that element's sites, in the structure's order.", "The formation energy is relative to bcc K, bcc Nb, α-rhombohedral B and O₂ molecules.", "Our list of phases has no other structure of this formula, so none was compared.", "In a wide-gap oxide of Ti, V, Nb, Ta, Mo or W, the gap in r²SCAN is typically 0 to 15% below the measured edge of absorption, by our tests."], "caution": "Some of these results are doubtful; see the notes after them.", "structure": {"cell": {"a": 7.423, "b": 3.975, "c": 9.182}, "sites": [["K", "2a", 0, 0.0192, 0], ["Nb", "2a", 0, 0.2876, 0.3931], ["B", "4b", 0.1659, 0.5168, 0.6822], ["O", "2a", 0, 0.5461, 0.7538], ["O", "2a", 0, 0.8369, 0.3935], ["O", "4b", 0.1828, 0.3559, 0.5531], ["O", "4b", 0.1913, 0.3342, 0.2474]], "relaxed_in": "r²SCAN", "before_relaxation": {"source": "a calculated one from the Materials Project", "space_group": "Pmn2_1", "cell": {"a": 7.56, "b": 3.987, "c": 9.899}, "sites": [["K", "2a", 0, 0.0731, 0], ["Nb", "2a", 0, 0.3882, 0.3939], ["B", "4b", 0.165, 0.5092, 0.6809], ["O", "2a", 0, 0.5275, 0.7469], ["O", "2a", 0, 0.9307, 0.3939], ["O", "4b", 0.1817, 0.4431, 0.5468], ["O", "4b", 0.1891, 0.4335, 0.2573]]}}, "values": {"formation_energy_eV_per_atom": -2.694, "energy_above_hull_meV_per_atom": 10, "cohesive_energy_eV_per_atom": 6.37, "band_gap_eV": 3.9, "gap_is_direct": false, "least_direct_gap_eV": 4.06, "density_g_per_cm3": 3.06, "volume_Å3_per_atom": 13.55, "magnetic_order": "none", "dimensions_of_bonding": 3, "is_polar": true, "nearest_neighbours_Å": {"B–O": 1.35, "Nb–O": 1.79, "K–O": 2.83}, "neighbours": {"K": "10 O (6 at 2.83 to 3.08 and 4 at 3.46 to 3.55 Å) [1 more O at 3.69 Å]", "Nb": "6 O at 1.79 to 2.18 Å [NbO₆ octahedron, uneven bonds, angles 82 to 98°]", "B": "3 O (2 at 1.35 and 1 at 1.40 Å)", "O1": "2 B at 1.40 Å (123° apart) and 2 K at 2.94 and 3.08 Å", "O2": "2 Nb at 1.79 and 2.18 Å (180° apart)", "O3": "1 B at 1.35 Å, 1 Nb at 2.02 Å (B–O–Nb 130°) and 2 K at 2.83 and 3.46 Å", "O4": "1 B at 1.35 Å, 1 Nb at 1.96 Å (B–O–Nb 156°) and 1 K at 2.96 Å"}, "shortest_distances_of_other_pairs_Å": {"K–B": 3.51, "K–Nb": 3.76, "K–K": 3.98, "Nb–Nb": 3.98}, "lowest_mixture_of_other_formulas": [{"formula": "K3Nb3O6(BO3)2", "space_group": "P31m", "share_of_atoms": 0.452, "formation_energy_eV_per_atom": -2.748, "structure_is_from": "the Materials Project"}, {"formula": "K5B19O31", "space_group": "C2/c", "share_of_atoms": 0.355, "formation_energy_eV_per_atom": -2.596, "structure_is_from": "the Materials Project"}, {"formula": "NbBO4", "space_group": "I4_1/amd", "share_of_atoms": 0.194, "formation_energy_eV_per_atom": -2.798, "structure_is_from": "the Materials Project"}], "energy_above_that_mixture_meV_per_atom": 10}, "notes_on_the_results": {"notes": ["DFT reaches this structure both by itself and after a learned potential has taken the relaxation's first steps. No distortion of lower symmetry was looked for, except any that an order of spins or orbitals brings, so the crystal may be unstable against one.", "The crystal's relaxation moved far from the starting structure.", "Through its 6 O, Nb shares corners with 2 Nb (Nb–O–Nb 180°) and 4 B. Through its 3 O, B shares corners with 2 Nb and 1 B (B–O–B 123°). That count leaves out K.", "No moments survive from a start with parallel spins.", "The band gap is indirect, from the zone-boundary point k = (0, 0.5, 0) to Γ. The least direct gap lies at Γ. Here k is in the reciprocal axes of the conventional cell."]}, "run_times": {"relaxation_and_ground_state": ["The learned potential PET-MAD, first guess at the structure, which DFT may not use (20 atoms): 14 s on 4 vCPUs (Intel Xeon).", "r²SCAN single point, 2 runs (20 atoms): 15 s (40 k-points, spin-polarised) and 16 s (144 k-points) on 4 vCPUs.", "r²SCAN single point (20 atoms, 36 k-points, spin-polarised): 19 s on 16 vCPUs (Intel Xeon).", "r²SCAN relaxation, 2 runs (20 atoms): 10 s (24 k-points, 2 steps) and 14 s (40 k-points, 7 steps) on 4 vCPUs.", "r²SCAN relaxation (20 atoms, 24 k-points, 8 steps): 14 s on 16 vCPUs (AMD EPYC).", "r²SCAN single point with band energies, 2 runs (20 atoms, 40 k-points): 16 s (bands at 22 k-points) and 57 s (bands at 64 k-points) on 4 vCPUs (Intel Xeon).", "Together these used 18 vCPU-minutes."]}}